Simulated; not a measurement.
{"formula": "Sr3V2O7", "space_group": "I4/mmm", "property": "lattice thermal conductivity", "of": {"temperature_K": 300}, "method": {"name": "harmonic phonons by finite displacements in r²SCAN+U", "program": "Our DFT code for the forces and phonopy 4.13 for the interpolation, with our own scripts for the force constants and sums", "known_error": "In our tests of r²SCAN, 11 of 136 crystals with a measured structure had an imaginary mode, and in 7 crystals whose lowest mode was at 20i to 73i cm⁻¹, VASP's lay within 9 cm⁻¹ of it."}, "notes": ["Its magnetic state has less symmetry than its space group, as has any distortion that comes with it, which can split modes, and where it makes two kinds of one named point, the softer is listed.", "Wavevectors q are in the reciprocal axes of the conventional cell.", "The remaining notes are on the crystal's structure and ground state.", "The measured crystal that matches it was made under high pressure, and may be only metastable at normal pressure.", "r²SCAN+U can choose the wrong magnetic order, or give one to a crystal that really has none.", "A U can give moments to a compound with one d electron that really has none, as it does the metal SrVO₃, and VO₂, whose ions really pair."], "caution": "Some of these results are doubtful; see the notes after them.", "structure": {"cell": {"a": 3.917, "c": 19.708}, "sites": [["Sr", "2a", 0, 0, 0], ["Sr", "4e", 0, 0, 0.1802], ["V", "4e", 0, 0, 0.4025], ["O", "2b", 0, 0, 0.5], ["O", "4e", 0, 0, 0.3083], ["O", "8g", 0, 0.5, 0.0953]], "relaxed_in": "r²SCAN+U (U = 1 eV on V)", "starting_structure": "a measured one from the Crystallography Open Database"}, "values": {"conductivity_W_per_m_K": null}, "ground_state": {"method": "r²SCAN+U", "program": "our DFT code", "energy_above_hull_meV_per_atom": 7, "magnetic_order": "antiferromagnetic", "kind_of_order_is_decided_in_this_method": false}, "notes_on_the_results": {"notes": ["No conductivity was calculated, since the Boltzmann equation needs every phonon to be real.", "There are imaginary modes at 3 of the 5 wavevectors that were calculated. The lowest calculated mode is 603i cm⁻¹ at q = (1/2, 1/2, 0). It has 98% of its kinetic energy on O. O moves furthest. So the crystal, as calculated, would distort at 0 K.", "With a Hubbard U, so large an imaginary mode probably means that the electrons' calculated state is itself unstable, or nearly so, to an order of charges or orbitals that its cell or symmetry leaves out. It then doesn't show that the real crystal distorts. So none of its frequencies counts as a value.", "The remaining notes are on the crystal's structure and ground state.", "The magnetic order is undecided, since a last start reached a state below the one that is given, and no other orders were tried there.", "Against the structure on which the magnetic orders were first compared, the lowest one's relaxation strains the crystal by up to 1.9% and shifts atoms by up to 0.07 Å.", "Relaxed from bonds that are long and short in turn from ion to ion, which the starting structure's symmetry forbids, the crystal reaches a state with parallel spins that lies 43 meV per V below the state that is given, with a gap of about 0.6 eV. That shifts atoms by up to 0.07 Å, and the gain includes any tilts or other moves that come with it. So it would distort, and the values are the undistorted crystal's."]}, "run_times": {"this_property": ["Our DFT code, r²SCAN+U single point, 25 runs (spin-polarised): from 2.4 min (24 atoms, 256 k-points) to 35 min (48 atoms, 128 k-points) on 16 vCPUs, summing to 3.9 h.", "Our DFT code, r²SCAN+U single point, 29 runs (spin-polarised): from 7.1 min (24 atoms, 256 k-points) to 73 min (48 atoms, 128 k-points) on 32 vCPUs, summing to 17 h.", "Our DFT code, r²SCAN+U single point, with its SCF unconverged, 54 runs (spin-polarised): from 12 min (24 atoms, 256 k-points) to 3.5 h (48 atoms, 128 k-points) on 16 vCPUs, summing to 71 h.", "Our DFT code, PBEsol+U single point, 4 runs (24 atoms, spin-polarised): from 5 s (20 k-points, light settings) to 22 s (36 k-points) on 4 vCPUs (AMD EPYC), summing to 52 s.", "Our DFT code, PBEsol+U single point, 2 runs (24 atoms, spin-polarised): 16 s (189 k-points) and 19 s (160 k-points) on 16 vCPUs (AMD EPYC).", "Our DFT code, PBEsol+U search for the lowest filling of the orbitals, 2 runs (24 atoms, 15 k-points, spin-polarised, light settings): 4 s to 1.7 min each on 4 vCPUs (AMD EPYC).", "Our DFT code, PBEsol+U relaxation (24 atoms, 72 k-points, spin-polarised, 7 steps): 41 s on 16 vCPUs (AMD EPYC).", "Our DFT code, PBEsol+U single point with band energies, 2 runs (24 atoms, 189 k-points, spin-polarised): 14 s (bands at 12 k-points) and 56 s (bands at 100 k-points) on 16 vCPUs (AMD EPYC).", "Our DFT code, PBEsol+U DFPT permittivity and Born charges with their ground state (24 atoms, 189 k-points, 320-point k-mesh for the field's response in a reduced basis, spin-polarised): 5.7 min on 32 vCPUs (Intel Xeon).", "phonopy, phonon spectrum and thermal properties from given force constants (12 atoms): 3 s on 4 vCPUs (AMD EPYC).", "phonopy, phonon density of states from given force constants (12 atoms): 2 s on 4 vCPUs (AMD EPYC).", "Together these used 1745 vCPU-hours."]}}